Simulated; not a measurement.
{"formula": "BaCu2Si2", "space_group": "Cmcm", "property": "Bader charges", "method": {"name": "r²SCAN, with Bader's analysis of the density", "program": "our DFT code", "known_error": "In our tests on over 100 crystals, our DFT code's and VASP's mean charges of an element differed by 0.01 e in the median, and by about 0.3 e at most, in perchlorates, where our DFT code's match a calculation with all the electrons."}, "notes": ["A Bader charge is not an oxidation state: in a salt it's usually smaller, and in an alloy it also counts how the atoms share the space.", "Our own script averages the atoms' charges, and gives any maximum of the density on a bond between two like atoms of a non-metal or metalloid to those atoms.", "Electrons between the atoms, as in an electride, count as an atom's unless the density has a maximum there."], "values": {"mean_charges_e": {"Ba": 1.27, "Cu": -0.31, "Si": -0.33}, "mean_basin_volumes_Å3": {"Ba": 27.9, "Cu": 15.4, "Si": 22.6}}, "structure": {"cell": {"a": 6.506, "b": 5.376, "c": 11.873}, "sites": [["Ba", "4c", 0, 0.1949, 0.25], ["Cu", "8e", 0.1967, 0, 0], ["Si", "8f", 0, 0.3294, 0.5757]], "relaxed_in": "r²SCAN", "starting_structure": "a calculated one from the Alexandria database"}, "ground_state": {"method": "r²SCAN", "program": "our DFT code", "energy_above_hull_meV_per_atom": 63, "magnetic_order": "none"}, "run_times": {"this_property": ["Our DFT code, r²SCAN single point with Bader charges (10 atoms, 432 k-points): 28 s on 4 vCPUs (AMD EPYC)."]}}